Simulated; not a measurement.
{"formula": "BaSb2F12", "space_group": "P-1", "property": "point defect", "of": {"defect": "interstitial F"}, "method": {"name": "r²SCAN+rVV10 supercell at one k-point, searched from several starting structures in PBEsol, relaxed in VASP, given its energies by single points in our DFT code, corrected for its size, and set against HSE06's band edges", "program": "VASP 6.6.1 for the supercells' structures, with our DFT code for their energies, our DFT code for the band edges and the permittivity, and pydefect 0.10.1 for the correction", "known_error": "This sort of defect wasn't checked systematically, but donors' levels deeper than 0.1 eV were 0.4 eV from measured ones on average, and anion vacancies' 0.6 eV; formation energies were 0.5 eV off for Schottky and Frenkel pairs, nearly all in halides, and a like calculation of neutral oxygen vacancies was 0.8 eV off. All those tests but the oxygen vacancies' had VASP's energies for the supercells, and not our DFT code's. The cells weren't relaxed again in our DFT code, which would usually change the energies only slightly. A capture's relaxation and emission peak are more sensitive to that."}, "notes": ["Charges from +1 to −1 were calculated, in a supercell of 60 atoms whose images lie 9.8 Å apart. There, at one mean-value k-point, away from Γ, VASP relaxed nine defect structures with PBEsol, and then, with r²SCAN+rVV10, the best at each charge that the defect held. A relaxation stops, often at its first step in the second functional, once it is predicted to gain under 4 meV more in the first or 8 meV in the second, and that gain is counted. One that runs out of steps may have up to 50 meV left. The size correction (after Kumagai and Oba) uses a static permittivity of 5.1 to 6.2 by axis.", "The remaining notes are on the crystal's structure and ground state.", "The gap of a halide in r²SCAN+rVV10 is typically 25 to 35% too narrow, by our tests."], "values": {"host_band_gap_eV": 7.38, "stable_charges": [1, 0, -1], "transition_levels": [{"charges": "+1/0", "above_valence_band_eV": 1.96, "below_conduction_band_eV": 5.42}, {"charges": "0/-1", "above_valence_band_eV": 2.99, "below_conduction_band_eV": 4.4}], "formation_energy_with_fermi_level_at_valence_band_top_eV": {"+1": 0.53, "0": 2.49, "-1": 5.48}, "formation_energy_with_fermi_level_in_mid_gap_eV": 1.78, "growth_for_these_energies": {"favours_the_defect": "most", "chemical_potentials_from_elements_at_0_K_eV": {"F": -1.09}, "in_equilibrium_with": ["F₂ gas at 1000 K and 1 bar"]}, "opposite_growth": {"chemical_potentials_from_elements_at_0_K_eV": {"F": -2.68}, "in_equilibrium_with": ["solid BaSbF₇ (structure by analogy)", "solid SbF₃ from the Materials Project"], "adds_to_formation_energy_eV": 1.59}, "unpaired_electrons": {"+1": 0, "0": 1, "-1": 0}, "capture_of_a_carrier": {"charge_before": 0, "captures": "electron", "zero_phonon_line_eV": 4.4, "relaxation_energy_eV": null, "mean_phonon_energy_meV": null, "huang_rhys_factor": null, "classical_barrier_to_nonradiative_capture_eV": null, "emission_peak_if_radiative_eV": null, "emission_width_at_300_K_eV": null}}, "structure": {"cell": {"a": 4.916, "b": 4.924, "c": 8.864, "alpha": 101.96, "beta": 91.98, "gamma": 96.94}, "sites": [["Ba", "1a", 0, 0, 0], ["Sb", "2i", 0.4023, 0.3105, 0.7181], ["F", "2i", 0.1253, 0.4637, 0.8501], ["F", "2i", 0.1724, 0.9657, 0.7027], ["F", "2i", 0.2405, 0.4017, 0.547], ["F", "2i", 0.3116, 0.8524, 0.3812], ["F", "2i", 0.3781, 0.336, 0.2176], ["F", "2i", 0.4593, 0.7797, 0.092]], "relaxed_in": "r²SCAN+rVV10", "starting_structure": "a calculated one from the Materials Project"}, "ground_state": {"method": "r²SCAN+rVV10", "program": "our DFT code", "energy_above_hull_meV_per_atom": 0, "magnetic_order": "none"}, "notes_on_the_results": {"notes": ["Aligned by the mean electrostatic potential, HSE06's valence-band top lies 1.13 eV below r²SCAN+rVV10's, and its conduction-band bottom 0.51 eV above r²SCAN+rVV10's, whose gap is 5.75 eV with the supercell's settings. These values leave out spin–orbit coupling, which hardly changes the ground state's gap. Unless it is said below, a deep level stays put while those edges move, so its depth changes by that edge's shift.", "The formation energies and levels are from single points in our DFT code with r²SCAN+rVV10, at the same k-point, on the structures that VASP relaxed: the perfect cell's and the defect's at charges of +1, 0 and −1. The elements' energies are our DFT code's too, as the chemical potentials are. The structures, the spins, the orbitals that decide which states count and the relaxation that follows a capture are VASP's. So are r²SCAN's own gap and band edges above, and the energy by which the perfect crystal traps a carrier, which therefore compares only roughly with the energies here.", "At a charge of −1, it has 1 Sb at 1.94 Å, 2 F at 2.29 Å and 1 Ba at 2.65 Å, and one F atom has moved 1.1 Å away from it. At a charge of 0, with one unpaired electron and 87% of the atoms' spin on two F, it has 2 F at 1.93 to 2.32 Å and 1 Sb at 2.02 Å, and one F atom has moved 1.0 Å away from it. At a charge of +1, it has 2 F at 1.68 Å.", "From its element at 0 K, whatever else that would form, it costs 1.09 eV less.", "At a charge of 0 the defect can capture an electron from the conduction-band bottom, which frees 4.40 eV. The energy that the atoms then give to phonons is too sensitive to the small forces that were left on the initial structure, so it isn't given, and nor is what follows from it. Any error in HSE06's gap passes into these energies. The electron is taken from its band's edge, though by this method it first traps itself in this crystal, by 1.30 eV, which would lower the zero-phonon line by as much.", "F₂ is taken as no richer than at 1000 K and 1 bar, and all else is at 0 K. With the Fermi level less than 1.91 eV below the conduction-band bottom its energy is below zero, so it would form until it had pushed the Fermi level back.", "Each charge's spin was chosen at a k-point that splits degenerate levels, and in PBEsol unless another came close there, so a higher one may be the true one. Only its likeliest places were calculated, so a lower one may have been missed. Only the nearest neighbours are listed, so longer bonds may be left out. HSE06 often makes so wide a gap too narrow, by a few tenths of an eV or, in the widest, by over 2 eV, so levels may lie further from one edge or both than is given, and one just inside the true gap may be missed. The edges' error also passes into the formation energies of charged states, and of those with a shallow or localised carrier.", "The remaining notes are on the crystal's structure and ground state.", "The crystal's relaxation began in space group P1 with 15 atoms in the primitive cell, and ended within 0.03 Å of the higher symmetry of space group P-1."]}, "run_times": {"this_property": ["Our DFT code, r²SCAN single point (15 atoms, 48 k-points): 14 s on 4 vCPUs (AMD EPYC).", "Our DFT code, r²SCAN single point (15 atoms, 192 k-points): 14 s on 16 vCPUs (AMD EPYC).", "Our DFT code, r²SCAN single point with band energies, 2 runs (15 atoms): 9 s (96 k-points, bands at 4 k-points) and 17 s (48 k-points, bands at 184 k-points) on 16 vCPUs (AMD EPYC).", "Our DFT code, r²SCAN single point with band energies (15 atoms, 48 k-points, bands at 37 k-points): 22 s on 4 vCPUs (AMD EPYC).", "Our DFT code, HSE06 single point with band energies (15 atoms, 24 k-points, bands at 3 k-points): 69 s on 16 vCPUs (AMD EPYC).", "Our DFT code, r²SCAN DFPT Γ-point phonons, permittivity and Born charges with their ground state (15 atoms, 48 k-points, further k-points of its own for the field's response): 32 s on 16 vCPUs (AMD EPYC).", "pydefect, finite-size charge corrections, 11 runs: 2 to 3 s each on 4 vCPUs, summing to 30 s.", "Our DFT code, r²SCAN+rVV10 single point, 4 runs (1 k-point): from 25 s (61 atoms, charged cell) to 42 s (61 atoms, spin-polarised) on 4 vCPUs (Intel Xeon), summing to 2.2 min.", "Our DFT code, r²SCAN+rVV10 single point with band energies (15 atoms, 96 k-points, bands at 4 k-points): 45 s on 4 vCPUs (Intel Xeon).", "Its runs, timed or not, include those on the perfect crystal, and any on an element, but not those behind its hull of competing phases."]}}